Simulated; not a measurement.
{"formula": "Na2Te2O5", "space_group": "C2/c", "property": "point defect", "of": {"defect": "Mg on Na's site", "site": ["Na", "8f", 0.0511, 0.0174, 0.4111]}, "method": {"name": "r²SCAN supercell at one k-point, searched from several starting structures in PBEsol, corrected for its size, and set against HSE06's band edges", "program": "VASP 6.6.1, with our DFT code for the band edges and the permittivity, and pydefect 0.10.1 for the correction"}, "notes": ["The remaining notes are on the crystal's structure and ground state.", "The gap in r²SCAN is typically 20 to 30% too narrow, by our tests."], "values": {"host_band_gap_eV": 4.09, "stable_charges": [1, 0, -1], "transition_levels": [{"charges": "+1/0", "above_valence_band_eV": 2.91, "below_conduction_band_eV": 1.18, "kind": "electron localised at the defect"}, {"charges": "0/-1", "above_valence_band_eV": 3.09, "below_conduction_band_eV": 1.0}], "formation_energy_with_fermi_level_at_valence_band_top_eV": {"+1": -1.2, "0": 1.71, "-1": 4.8}, "formation_energy_with_fermi_level_in_mid_gap_eV": 0.84, "growth_for_these_energies": {"favours_the_defect": "most", "chemical_potentials_from_elements_at_0_K_eV": {"Mg": -4.75, "Na": -2.41}, "in_equilibrium_with": ["elemental Te", "solid Na₂TeO₃ from the Materials Project", "solid Mg₂Te₃O₈ from the Materials Project"]}, "unpaired_electrons": {"+1": 0, "0": 1, "-1": 0}, "capture_of_a_carrier": {"charge_before": 0, "captures": "hole", "zero_phonon_line_eV": 2.91, "relaxation_energy_eV": 1.79, "mean_phonon_energy_meV": 43, "huang_rhys_factor": 41.8, "classical_barrier_to_nonradiative_capture_eV": 0.18, "emission_peak_if_radiative_eV": 1.12, "emission_width_at_300_K_eV": 0.79}}, "structure": {"cell": {"a": 23.513, "b": 4.894, "c": 9.741, "beta": 102.63}, "sites": [["Na", "8f", 0.0511, 0.0174, 0.4111], ["Na", "8f", 0.1709, 0.0068, 0.706], ["Te", "8f", 0.06, 0.4954, 0.1779], ["Te", "8f", 0.1896, 0.4114, 0.4537], ["O", "8f", 0.046, 0.47, 0.861], ["O", "8f", 0.0523, 0.1194, 0.1549], ["O", "8f", 0.1459, 0.4958, 0.248], ["O", "8f", 0.1475, 0.0989, 0.4621], ["O", "8f", 0.2469, 0.252, 0.3654]], "relaxed_in": "r²SCAN", "starting_structure": "a measured one from the Crystallography Open Database"}, "ground_state": {"method": "r²SCAN", "program": "our DFT code", "energy_above_hull_meV_per_atom": 0, "magnetic_order": "none"}, "notes_on_the_results": {"notes": ["Charges from +1 to −1 were calculated, in a supercell of 72 atoms whose images lie 9.8 Å apart. There, at one mean-value k-point, away from Γ, VASP relaxed 13 defect structures with PBEsol, and then, with r²SCAN, the best at each charge that the defect held. A relaxation stops, often at its first step in the second functional, once it is predicted to gain under 4 meV more in the first or 8 meV in the second, and that gain is counted. One that runs out of steps may have up to 50 meV left. The size correction (after Kumagai and Oba) uses a static permittivity of 6 to 40 by axis. Of two sites it is on the one that is lowest at a charge of +1, by 0.43 eV in PBEsol. Its other charges were started only there, and on another site its levels may differ.", "Aligned by the mean electrostatic potential, HSE06's valence-band top lies 0.48 eV below r²SCAN's, and its conduction-band bottom 0.26 eV above r²SCAN's, whose gap is 3.35 eV with the supercell's settings. These values leave out spin–orbit coupling, which narrows the ground state's gap by 0.04 eV. Unless it is said below, a deep level stays put while those edges move, so its depth changes by that edge's shift.", "At the level (+1/0) the electron is localised in an antibonding orbital around one Te (one with 4 O neighbours). Its energy is taken from the orbital that it fills, in the distorted cell with that orbital empty, since r²SCAN would spread it out, and moves with the conduction-band bottom from r²SCAN to HSE06.", "At a charge of +1, it has 6 O at 2.04 to 2.54 Å, where Na had 6 O at 2.25 to 2.55 Å. At a charge of −1, it has 5 O at 2.05 to 2.13 Å, where Na had 6 O at 2.25 to 2.55 Å (of which 1 O is now 2.71 Å away), and one O atom has moved 1.3 Å off its site. At a charge of 0 the defect has the localised electron. 47% of its orbital is on one Te, with 36% in all on three O nearby. The Te's 4 bonds to O, of 1.87 to 2.38 Å, change by between −0.07 and +0.39 Å. The Te moves 0.19 Å relative to those neighbours. Another bond of 2.47 Å, between one O and one Te, shortens by 0.39 Å.", "At a charge of 0 the defect can capture a hole from the valence-band top, which frees 2.91 eV. The atoms then move, by 3.9 amu^½ Å in mass-weighted distance, and give 1.79 eV to phonons, so the emission peaks at 1.12 eV. Of that relaxation, 0.38 eV is the correction for the cell's size, mostly for the ions' polarisation beyond it. The motion and its forces are only those within the cell. By the forces that set off that motion, the phonons' mean energy is 43 meV, and so the Huang–Rhys factor is 42. That makes the band 0.65 eV wide at half its height in the cold, and 0.79 eV at 300 K. The two states' parabolas cross 0.18 eV up, which is the classical barrier to capture without light. Any error in HSE06's gap passes into these energies. Stiff modes rule the phonons' mean energy, so the Huang–Rhys factor is a lower bound. The hole is taken from its band's edge, though by this method it first traps itself in this crystal, by 0.44 eV, which would lower the zero-phonon line by as much. In our tests in GaN, this method's emission peaks were 0.15 to 0.9 eV too low.", "By this method an electron also traps itself in the perfect crystal, by 0.99 eV, so no more than the rest of its depth binds it to the defect.", "O₂ is taken as no richer than at 1000 K and 1 bar, and all else is at 0 K. With the Fermi level less than 1.20 eV above the valence-band top its energy is below zero, so it would form until it had pushed the Fermi level back.", "By this method, the last electron at a charge of −1 is bound hardly more deeply, if at all, than one that traps itself in the perfect crystal, which gains 0.99 eV with its self-interaction avoided. So it may belong or pass to the host, and that charge may not be stable. The charge 0 is stable by only 0.09 eV, which is within this method's error, so it may not be stable at all. Only the nearest neighbours are listed, so longer bonds may be left out. HSE06 often makes so wide a gap too narrow, by a few tenths of an eV or, in the widest, by over 2 eV, so levels may lie further from one edge or both than is given, and one just inside the true gap may be missed. The edges' error also passes into the formation energies of charged states, and of those with a shallow or localised carrier."], "on_the_method": {"known_error": "Twenty donors' levels were 0.15 eV from measured ones on average, but the seven deeper than 0.1 eV were 0.4 off and the worst 1.4; formation energies were 0.5 eV off for Schottky and Frenkel pairs, nearly all in halides, and a like calculation of neutral oxygen vacancies was 0.8 eV off."}}, "run_times": {"this_property": ["Our DFT code, r²SCAN single point (36 atoms, 25 k-points): 34 s on 4 vCPUs (Intel Xeon Platinum 8259CL).", "Our DFT code, HSE06 single point with band energies (36 atoms, 10 k-points, bands at 4 k-points): 4.7 min on 16 vCPUs (Intel Xeon).", "Our DFT code, r²SCAN single point with band energies (36 atoms, 36 k-points, bands at 4 k-points): 36 s on 4 vCPUs (Intel Xeon 6975P-C).", "Our DFT code, r²SCAN DFPT Γ-point phonons, permittivity and Born charges with their ground state (36 atoms, 25 k-points, further k-points of its own for the field's response): 8 s on one H100 GPU.", "pydefect, finite-size charge corrections, 20 runs: 2 to 4 s each on 4 vCPUs, summing to 61 s.", "Its runs, timed or not, include those on the perfect crystal, and any on an element, but not those behind its hull of competing phases."]}}